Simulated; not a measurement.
{"formula": "KMg2Cl5", "space_group": "Cmcm", "property": "electric field gradients and quadrupole couplings", "method": {"name": "r²SCAN", "program": "dft", "known_error": "In our tests on 74 crystals, 83 quadrupole couplings of various elements lay typically 10% from the measured ones, and within 25% four times in five, though small ones can be far off."}, "notes": ["The gradients are for atoms at rest. Vzz is the tensor's principal value of largest size. A coupling is the size of eQVzz/h, for the isotope's tabulated quadrupole moment Q (Stone, IAEA, INDC(NDS)-0833, 2021). A site's number counts its element's sites in the structure's order.", "The remaining notes are on the crystal's structure and ground state.", "The gap of a halide in r²SCAN is typically 25 to 35% too narrow, by our tests."], "structure": {"cell": {"a": 5.16, "b": 11.72, "c": 12.606}, "sites": [["K", "4c", 0, 0.0158, 0.25], ["Mg", "8f", 0, 0.3545, 0.0569], ["Cl", "4c", 0, 0.2885, 0.25], ["Cl", "8f", 0, 0.1646, 0.5376], ["Cl", "8f", 0, 0.4488, 0.6186]], "relaxed_in": "r²SCAN", "starting_structure": "a calculated one from the Alexandria database"}, "values": {"sites": {"K": {"Vzz_1e21_V_per_m2": -1.63, "asymmetry": 0.3, "isotope": "39K", "quadrupole_coupling_size_MHz": 2.37, "highest_NQR_line_MHz": 1.2}, "Mg": {"Vzz_1e21_V_per_m2": 1.14, "asymmetry": 0.41, "isotope": "25Mg", "quadrupole_coupling_size_MHz": 5.49, "highest_NQR_line_MHz": 1.6}, "Cl1": {"Vzz_1e21_V_per_m2": 9.3, "asymmetry": 0.21, "Vzz_axis": "along c", "isotope": "35Cl", "quadrupole_coupling_size_MHz": 18.4, "highest_NQR_line_MHz": 9.26}, "Cl2": {"Vzz_1e21_V_per_m2": -8.3, "asymmetry": 0.37, "Vzz_axis": "at 80° to its shortest bond (to Mg)", "isotope": "35Cl", "quadrupole_coupling_size_MHz": 16.4, "highest_NQR_line_MHz": 8.38}, "Cl3": {"Vzz_1e21_V_per_m2": 4.7, "asymmetry": 0.35, "Vzz_axis": "at 36° to its shortest bond (to Mg)", "isotope": "35Cl", "quadrupole_coupling_size_MHz": 9.29, "highest_NQR_line_MHz": 4.74}}}, "ground_state": {"method": "r²SCAN", "program": "dft", "energy_above_hull_meV_per_atom": 42, "magnetic_order": "none"}, "notes_on_the_results": {"notes": ["By Löwdin's projections, Cl1's p orbital along the axis of Vzz holds 1.86 electrons, and the two across it 1.96 each on average; Cl2's p orbital along the axis of Vzz holds 1.98 electrons, and the two across it 1.90 each on average; Cl3's p orbital along the axis of Vzz holds 1.89 electrons, and the two across it 1.94 each on average. These counts move charge from anions to cations, so they compare only between sites with like neighbours, and to about 0.03 electron. In our tests an imbalance of under 0.2 electron followed the gradient poorly."]}, "run_times": {"this_property": ["r²SCAN single point with electric field gradients (16 atoms, 147 k-points): 8 s on 4 vCPUs (AMD EPYC).", "r²SCAN single point (16 atoms, 147 k-points): 11 s on 4 vCPUs (AMD EPYC).", "Together these used 76 vCPU-seconds."]}}